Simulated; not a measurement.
{"material": "amorphous SiO₂/largely crystalline HfO₂ with an oxide layer of 75% Zr and 25% Nd", "family": "dipole layers between amorphous silica and largely crystalline hafnia", "design": {"dopant": "Zr", "codopant": "Nd", "share": 25}, "added_cations_1e14_per_cm2": {"Nd": 1.81, "Zr": 5.44}, "method": "Learned potentials made this structure. NEP89 quenched the two films, and PET-MAD relaxed them, and then, with every mass set to 25 u, melted the middle of the stack at 5000 K, held it at 3200 K for 4.5 ps, cooled it to 1400 K in 9 ps and then to 100 K, and relaxed it. r²SCAN in our DFT code at 500 eV (PAW, Γ point, dipole correction) then relaxed it for up to 12 steps, towards 0.12 eV/Å. Atoms tagged 0 stayed where the potentials put them, and those tagged 2 moved as one body. The undoped stacks' and crystalline oxides' values were calculated beforehand in our DFT code, with the same PAW files. A threshold shift is the vacuum step of a blank, which is the same stack with a layer of HfO₂, less this stack's. The learned potential is poor for open 4f shells, so it melted La in place of Nd, and only the DFT relaxation tells the two apart. There Nd is trivalent, with its 4f electrons held in the core, so their levels are left out of the gap.", "check_against_measurements": "This method missed its check: for six elements, differences between mean shifts were 0.32 V off, where 0.25 was allowed and predicting no change gives 0.44. That supports a large change's direction, and not its size. The other quantities are unchecked. No measured shift was compared for Nd. No measured shift was compared for Zr.", "limits": "There is no silicon channel, gate metal or fixed charge, and the layer was put at the interface by hand. The potentials have no explicit long-range electrostatics. PET-MAD's energies favour large dipoles more than r²SCAN's do, so it probably exaggerates differences between layers. The slab's free faces can set its gap. The melt's height is fixed by an assumed volume for each oxide, which the added thickness mostly repeats.", "note": "This is one small glass. Its step scatters from glass to glass by 0.6 to 1.2 V, depending on the layer, so only the mean of many is a prediction. A state's shares are as our DFT code divides it among the atoms, and another division would give other shares.", "caution": "Some of these results are doubtful; see the notes after them.", "zero_of_the_shifts": "The blank only adds HfO₂ to HfO₂, which should shift nothing, yet its vacuum step lies 0.26 ± 0.05 V from that of the stack with no layer, for an unknown cause. So the zero of these shifts is unsure by about that much, and those from the blank were mostly more negative than the measured ones. This layer's mean shift is negative from the blank and positive from the stack with no layer, so the calculation doesn't show which way it moves a threshold.", "threshold_shift_of_all_cells_V": {"mean": -0.208, "standard_error": 0.073, "cells": 128, "mean_from_the_stack_with_no_layer": 0.056}, "r2SCAN": {"vacuum_step_hafnia_less_silica_eV": -2.014, "slab_gap_eV": 3.733, "highest_filled_state_shares": {"O": 0.95, "Si": 0.04, "Hf": 0.0, "Zr": 0.01, "Nd": 0.0}, "lowest_empty_state_shares": {"O": 0.4, "Si": 0.0, "Hf": 0.59, "Zr": 0.0, "Nd": 0.0}, "threshold_shift_V": 0.998, "largest_force_left_eV_per_angstrom": 0.113, "dopants": {"Nd": {"effective_coordination_number": 6.29, "oxygen_bond_angstrom": 2.453, "share_of_its_oxygens_on_Si": 0.42, "share_of_its_oxygens_on_Hf": 0.75}, "Zr": {"effective_coordination_number": 4.83, "oxygen_bond_angstrom": 2.059, "share_of_its_oxygens_on_Si": 0.54, "share_of_its_oxygens_on_Hf": 0.54}}, "Si_O_Si_bridges": 38, "oxygens_on_one_Si": 20, "O_O_bonds": 0}, "structure_from_the_learned_potentials": {"cell_angstrom": [10.5, 10.5, 29.0], "elements": "O Si O O O Si Si Si Si O O Si O O O O Si O O O O O O Si O Si O O O O O Si O O O O Si O O Si O O Si O Si Si O O O Si Si Si Si O Si Si O Si O O O Si Si O O O O O O O O O O Hf O O O Hf Hf Hf O O O Hf O O O O Hf Hf Hf Hf O Hf Hf O O O O O Hf Hf O O O Hf Hf Hf O O O O O O O Hf O O O O O O O Hf O O Hf Hf Hf O O Hf O O O O Hf O O O O O O Hf O O Zr O Zr Zr O Zr O Zr Nd O O Zr Nd O O O O O O O O", "tags": "10011101111111000001100011010111011110101011100001010001110100000111000122221112212121111111212211222121222122221112111221121212211122112211221211111111111111111111111", "positions_angstrom": [[4.432, 10.258, 12.17], [4.524, 10.298, 5.718], [1.972, 4.996, 6.264], [3.093, 10.303, 9.692], [7.05, 4.965, 13.843], [5.948, 2.581, 10.681], [3.104, 3.962, 6.834], [8.588, 6.882, 11.294], [5.524, 10.252, 10.972], [9.49, 10.136, 12.253], [10.459, 4.457, 13.422], [9.566, 0.187, 16.233], [1.777, 10.056, 11.922], [9.725, 3.876, 10.865], [4.598, 0.019, 7.356], [3.506, 0.895, 5.054], [0.924, 6.164, 6.729], [7.426, 4.479, 6.111], [9.435, 8.549, 8.428], [0.968, 8.88, 9.731], [6.936, 10.29, 11.763], [1.912, 10.171, 6.659], [0.801, 6.593, 8.298], [9.848, 1.529, 6.062], [8.034, 8.305, 10.806], [4.325, 10.483, 13.787], [3.828, 8.836, 5.494], [8.632, 2.539, 12.932], [4.62, 3.964, 6.167], [4.216, 6.619, 13.229], [7.791, 5.593, 10.707], [0.045, 7.673, 9.241], [3.237, 8.404, 8.012], [5.928, 2.975, 12.245], [1.907, 7.484, 13.545], [4.4, 9.042, 14.568], [2.231, 9.278, 10.624], [7.57, 10.186, 7.311], [7.386, 3.0, 10.136], [2.565, 8.672, 6.538], [1.81, 3.354, 15.636], [9.697, 3.078, 6.469], [9.962, 3.322, 12.373], [8.5, 6.923, 12.919], [7.877, 6.304, 14.299], [2.15, 1.126, 5.938], [9.974, 0.565, 7.375], [9.91, 5.659, 6.345], [6.497, 2.114, 6.698], [4.704, 4.658, 9.209], [7.138, 0.727, 6.128], [8.367, 9.859, 11.139], [8.919, 4.444, 6.817], [8.658, 4.427, 8.435], [4.135, 9.626, 8.641], [8.405, 4.246, 10.009], [5.324, 9.212, 9.709], [2.787, 6.884, 12.34], [6.092, 4.233, 8.313], [0.239, 0.689, 15.165], [2.488, 2.455, 6.833], [8.942, 10.105, 8.193], [6.124, 3.7, 6.77], [1.508, 7.546, 6.055], [8.492, 1.073, 5.283], [4.921, 5.782, 10.31], [8.682, 0.121, 9.723], [10.051, 6.846, 10.56], [3.309, 4.565, 8.299], [6.03, 0.002, 5.182], [0.724, 1.404, 5.205], [4.573, 3.392, 10.278], [3.609, 2.744, 22.128], [5.359, 3.86, 22.409], [0.112, 5.27, 21.927], [5.352, 5.231, 23.878], [5.532, 8.78, 20.306], [6.998, 1.138, 19.962], [7.204, 4.828, 19.731], [7.112, 1.277, 23.518], [7.109, 0.021, 21.936], [7.206, 2.82, 18.96], [1.858, 10.481, 23.89], [3.788, 3.508, 15.824], [7.106, 7.994, 22.119], [7.318, 10.227, 18.711], [1.447, 1.485, 19.492], [8.253, 1.09, 16.421], [0.126, 7.136, 20.03], [3.406, 1.644, 18.719], [0.022, 3.045, 19.552], [2.089, 0.238, 16.171], [3.597, 5.271, 21.927], [7.882, 3.122, 17.033], [8.862, 3.859, 22.412], [8.855, 5.234, 23.879], [6.139, 3.117, 15.98], [5.352, 4.144, 20.367], [8.864, 10.482, 23.888], [5.359, 10.482, 23.892], [5.356, 9.112, 22.419], [3.506, 4.944, 19.732], [3.606, 0.02, 21.935], [3.543, 3.634, 18.196], [0.111, 2.744, 22.129], [3.602, 6.522, 23.512], [1.859, 3.862, 22.415], [3.246, 7.344, 15.119], [0.11, 0.022, 21.931], [0.105, 7.996, 22.122], [5.363, 2.424, 23.938], [1.851, 7.675, 23.942], [9.205, 6.246, 15.323], [6.943, 7.861, 17.683], [5.035, 1.194, 19.666], [3.61, 1.275, 23.518], [9.96, 3.537, 17.735], [8.949, 4.03, 20.371], [2.799, 0.515, 14.244], [1.862, 2.424, 23.946], [5.357, 7.672, 23.94], [10.396, 7.614, 18.146], [4.887, 6.226, 18.871], [7.104, 6.525, 23.508], [9.3, 1.379, 19.894], [7.102, 5.27, 21.923], [7.326, 8.338, 19.52], [8.857, 9.112, 22.415], [0.111, 1.273, 23.519], [1.406, 8.909, 20.242], [2.787, 10.278, 18.063], [0.145, 10.419, 19.592], [7.113, 2.745, 22.125], [8.852, 7.674, 23.939], [8.425, 6.579, 19.864], [1.766, 3.907, 20.298], [1.855, 9.112, 22.416], [3.604, 7.995, 22.128], [1.316, 6.153, 15.862], [7.224, 5.042, 17.706], [1.856, 5.232, 23.889], [8.86, 2.425, 23.945], [0.094, 0.041, 17.516], [0.105, 6.526, 23.512], [4.442, 7.982, 16.824], [0.681, 2.248, 12.293], [0.589, 0.498, 13.046], [8.766, 3.546, 15.333], [4.482, 4.772, 12.232], [0.021, 7.634, 16.205], [5.63, 0.789, 14.362], [0.164, 4.436, 15.374], [2.616, 5.334, 11.858], [5.755, 6.336, 16.957], [3.578, 8.344, 19.084], [9.179, 9.013, 20.279], [5.56, 1.139, 10.157], [6.969, 2.968, 14.024], [6.458, 9.493, 15.947], [4.23, 3.689, 13.936], [2.947, 7.897, 11.09], [4.129, 5.57, 15.945], [2.03, 6.449, 19.626], [9.089, 9.203, 15.767], [3.616, 1.573, 16.664], [6.771, 7.174, 15.146], [1.794, 8.758, 15.918]]}, "structure_after_r2SCAN": {"cell_angstrom": [10.5, 10.5, 29.0], "elements": "O Si O O O Si Si Si Si O O Si O O O O Si O O O O O O Si O Si O O O O O Si O O O O Si O O Si O O Si O Si Si O O O Si Si Si Si O Si Si O Si O O O Si Si O O O O O O O O O O Hf O O O Hf Hf Hf O O O Hf O O O O Hf Hf Hf Hf O Hf Hf O O O O O Hf Hf O O O Hf Hf Hf O O O O O O O Hf O O O O O O O Hf O O Hf Hf Hf O O Hf O O O O Hf O O O O O O Hf O O Zr O Zr Zr O Zr O Zr Nd O O Zr Nd O O O O O O O O", "tags": "10011101111111000001100011010111011110101011100001010001110100000111000122221112212121111111212211222121222122221112111221121212211122112211221211111111111111111111111", "positions_angstrom": [[4.415, 10.29, 12.126], [4.524, 10.298, 5.718], [1.972, 4.996, 6.264], [3.092, 10.31, 9.681], [6.99, 4.965, 13.78], [5.926, 2.551, 10.63], [3.104, 3.962, 6.834], [8.57, 6.872, 11.238], [5.523, 10.23, 10.947], [9.467, 10.043, 12.237], [10.451, 4.357, 13.417], [9.515, 0.192, 16.133], [1.791, 10.018, 11.91], [9.693, 3.877, 10.856], [4.598, 0.019, 7.356], [3.506, 0.895, 5.054], [0.924, 6.164, 6.729], [7.426, 4.479, 6.111], [9.435, 8.549, 8.428], [0.964, 8.894, 9.704], [6.921, 10.244, 11.76], [1.912, 10.171, 6.659], [0.801, 6.593, 8.298], [9.848, 1.529, 6.062], [7.987, 8.28, 10.744], [4.319, 10.489, 13.742], [3.828, 8.836, 5.494], [8.556, 2.515, 12.868], [4.62, 3.964, 6.167], [4.149, 6.595, 13.181], [7.767, 5.588, 10.665], [0.047, 7.678, 9.227], [3.237, 8.404, 8.012], [5.868, 2.938, 12.192], [1.842, 7.462, 13.488], [4.419, 9.03, 14.478], [2.232, 9.267, 10.593], [7.57, 10.186, 7.311], [7.365, 2.99, 10.115], [2.565, 8.672, 6.538], [1.789, 3.317, 15.583], [9.697, 3.078, 6.469], [9.911, 3.27, 12.342], [8.494, 6.913, 12.86], [7.844, 6.29, 14.216], [2.15, 1.126, 5.938], [9.974, 0.565, 7.375], [9.91, 5.659, 6.345], [6.497, 2.114, 6.698], [4.701, 4.631, 9.19], [7.138, 0.727, 6.128], [8.341, 9.819, 11.109], [8.919, 4.444, 6.817], [8.658, 4.427, 8.435], [4.135, 9.626, 8.641], [8.383, 4.234, 9.992], [5.309, 9.175, 9.704], [2.722, 6.853, 12.286], [6.092, 4.233, 8.313], [0.19, 0.71, 15.082], [2.488, 2.455, 6.833], [8.942, 10.105, 8.193], [6.124, 3.7, 6.77], [1.508, 7.546, 6.055], [8.492, 1.073, 5.283], [4.921, 5.732, 10.32], [8.674, 0.118, 9.724], [10.049, 6.861, 10.55], [3.309, 4.565, 8.299], [6.03, 0.002, 5.182], [0.724, 1.404, 5.205], [4.544, 3.334, 10.209], [3.654, 2.785, 21.986], [5.404, 3.901, 22.267], [0.157, 5.312, 21.786], [5.398, 5.272, 23.736], [5.544, 8.803, 20.161], [7.047, 1.18, 19.861], [7.246, 4.873, 19.601], [7.157, 1.318, 23.377], [7.155, 0.062, 21.795], [7.266, 2.866, 18.883], [1.903, 10.522, 23.749], [3.766, 3.518, 15.784], [7.152, 8.036, 21.978], [7.398, 10.272, 18.622], [1.472, 1.526, 19.379], [8.186, 1.077, 16.317], [0.173, 7.179, 19.89], [3.436, 1.629, 18.62], [0.051, 3.08, 19.408], [2.051, 0.258, 16.105], [3.642, 5.312, 21.786], [7.832, 3.124, 16.929], [8.908, 3.9, 22.27], [8.901, 5.275, 23.737], [6.084, 3.125, 15.93], [5.391, 4.18, 20.234], [8.91, 10.523, 23.747], [5.405, 10.523, 23.75], [5.402, 9.153, 22.277], [3.542, 4.977, 19.596], [3.651, 0.061, 21.793], [3.573, 3.629, 18.097], [0.157, 2.785, 21.988], [3.648, 6.563, 23.371], [1.905, 3.903, 22.274], [3.234, 7.361, 15.039], [0.156, 0.063, 21.789], [0.15, 8.037, 21.981], [5.408, 2.465, 23.797], [1.897, 7.716, 23.801], [9.154, 6.214, 15.254], [6.922, 7.906, 17.573], [5.089, 1.212, 19.542], [3.656, 1.316, 23.377], [9.973, 3.557, 17.587], [9.01, 4.092, 20.231], [2.802, 0.511, 14.209], [1.907, 2.465, 23.804], [5.402, 7.713, 23.799], [10.425, 7.642, 18.017], [4.903, 6.266, 18.768], [7.149, 6.566, 23.366], [9.343, 1.42, 19.792], [7.147, 5.311, 21.782], [7.35, 8.389, 19.386], [8.902, 9.153, 22.273], [0.156, 1.314, 23.377], [1.464, 8.943, 20.114], [2.781, 10.262, 17.984], [0.182, 10.454, 19.476], [7.158, 2.786, 21.983], [8.898, 7.715, 23.798], [8.442, 6.625, 19.731], [1.789, 3.956, 20.161], [1.9, 9.153, 22.274], [3.65, 8.036, 21.987], [1.282, 6.126, 15.804], [7.224, 5.072, 17.578], [1.901, 5.273, 23.748], [8.906, 2.466, 23.804], [0.047, 0.077, 17.416], [0.15, 6.567, 23.371], [4.428, 8.016, 16.742], [0.598, 2.167, 12.192], [0.558, 0.446, 12.985], [8.703, 3.521, 15.239], [4.438, 4.75, 12.189], [0.006, 7.618, 16.067], [5.624, 0.786, 14.33], [0.126, 4.384, 15.371], [2.566, 5.301, 11.813], [5.746, 6.369, 16.863], [3.594, 8.349, 18.98], [9.234, 9.034, 20.147], [5.598, 1.097, 10.101], [6.901, 2.947, 13.965], [6.488, 9.451, 15.79], [4.233, 3.684, 13.908], [2.929, 7.871, 11.048], [4.102, 5.593, 15.892], [2.088, 6.506, 19.49], [9.042, 9.206, 15.667], [3.603, 1.566, 16.588], [6.746, 7.2, 15.037], [1.757, 8.779, 15.802]]}, "notes_on_the_results": {"known_limit": "Where our DFT code holds a lanthanide's 4f shell in the core, it uses pslibrary's PAW files with an added f projector. That projector was set by agreement with VASP, so a repeat in VASP isn't wholly independent. "}, "run_times": ["melt and quench of 2 cells with the learned potential PET-MAD, 64 runs (167 atoms): 2,151 to 5,577 s each on 4 vCPUs (AMD EPYC, Intel Xeon).", "r²SCAN relaxation in our DFT code, 128 runs (167 atoms): 138 to 775 s each on 16 vCPUs (AMD EPYC, Intel Xeon).", "HSE06 single point in our DFT code, 4 runs (167 atoms): 468 to 963 s each on 16 vCPUs (AMD EPYC, Intel Xeon)."]}